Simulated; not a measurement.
{"material": "Zn(0001) on Hf-ended HfB₂(0001) (aluminium diboride structure)", "family": "metal films on borides", "design": {"metal": "Zn(0001)", "substrate": "HfB2(0001):Hf"}, "interface": "Zn(0001) on Hf-ended HfB₂(0001) (aluminium diboride structure)", "metal_structure": "hcp", "model": "A clean film on a clean face, at 0 K. It is strained to a common cell with at least six of its atoms to a layer, and never to a smaller one or a multiple of that, even where the two lattices match, so it usually meets the face at many different sites. The work of adhesion is the work to part them, or twice the metal's surface energy if that is less. The contact angle follows from it by the Young–Dupré equation.", "method": "r²SCAN+rVV10 with PAW at 450 eV, in the DFT code. The learned potential PET-MAD searched for the face's reconstruction and the film's placing, and DFT relaxed the lowest that it found, with the ceramic's lower half held and the film's outer layers rigid. There is no dipole correction. Each material's crystal and surface energy, and an insulator's band edges, were calculated once beforehand, and aren't among this design's timed runs.", "check_against_measurements": {"summary": "The work of adhesion was compared with published wetting, mostly read at second hand (Samsonov 1973, Passerone 2006 and 2007, and others). Nearly all is of liquid drops, whose works were divided by 0.78, the median ratio of the liquids' measured tensions to the calculated surface energies. On 18 pairs, changes were 1.21 J/m² off, against 1.36 for predicting none. All 18 were calculated to wet fully, though 13 were measured at over 90°, perhaps on oxidised faces. Each value is then twice the metal's surface energy, whatever the substrate. With one disputed pair, Cu on TiB₂, the method is no better than predicting no change. The height is unchecked. Those pairs are all on TiB₂, ZrB₂ and HfB₂, so the other borides are unchecked, as are films of Sb, Bi and compounds.", "properties": {"work of adhesion": {"bar": "missed, with an error in a change of 1.21 J/m² where at most 0.45 was allowed, and 55% of signs right where 80% were needed", "least_change_taken_as_resolved": "1.3 J/m²"}}}, "work_of_adhesion_J_per_m2": 1.15, "work_to_part_J_per_m2": 3.37, "work_to_part_before_sides_relax_J_per_m2": 3.83, "work_to_part_by_PET_MAD_J_per_m2": 3.21, "given_back_as_sides_relax_J_per_m2": {"film": 0.41, "ceramic": 0.04}, "contact_angle_degrees": 0, "metal_surface_energy_J_per_m2": 0.58, "ceramic_surface_energy_mean_of_both_faces_J_per_m2": 4.41, "first_layer_above_highest_ceramic_atom_angstrom": 2.19, "first_layer_to_nearest_ceramic_atom": {"Zn–Hf": {"least_angstrom": 2.72, "mean_angstrom": 2.77, "film_atoms": 13, "film_atoms_near_the_least": 13, "near_means_within_angstrom": 0.35}, "Zn–B": {"least_angstrom": 3.99, "mean_angstrom": 4.09, "film_atoms": 13, "film_atoms_near_the_least": 12, "near_means_within_angstrom": 0.35}}, "in_the_top_angstrom_of_a_cell_of_the_bare_face": "1 Hf", "area_angstrom2": 76.5, "film_principal_strains": [-0.0043, -0.0043], "angle_as_laid_between_film_shortest_in_plane_bond_and_face_shortest_repeat_degrees": 13.9, "k_mesh": [3, 3, 1], "structure_relaxed_by_PET_MAD": {"cell_angstrom": [[9.397, 0.0, 0.0], [4.699, 8.138, 0.0], [0.0, 0.0, 29.098]], "elements": ["Hf", "Hf", "Hf", "Hf", "Hf", "Hf", "Hf", "Hf", "Hf", "B", "B", "B", "B", "B", "B", "B", "B", "B", "B", "B", "B", "B", "B", "B", "B", "B", "B", "Hf", "Hf", "Hf", "Hf", "Hf", "Hf", "Hf", "Hf", "Hf", "B", "B", "B", "B", "B", "B", "B", "B", "B", "B", "B", "B", "B", "B", "B", "B", "B", "B", "Hf", "Hf", "Hf", "Hf", "Hf", "Hf", "Hf", "Hf", "Hf", "B", "B", "B", "B", "B", "B", "B", "B", "B", "B", "B", "B", "B", "B", "B", "B", "B", "B", "Zn", "Zn", "Zn", "Zn", "Zn", "Zn", "Zn", "Zn", "Zn", "Zn", "Zn", "Zn", "Zn", "Zn", "Zn", "Zn", "Zn", "Zn", "Zn", "Zn", "Zn", "Zn", "Zn", "Zn", "Zn", "Zn", "Zn", "Zn", "Zn", "Zn", "Zn", "Zn", "Zn", "Zn", "Zn", "Zn", "Zn", "Zn", "Zn", "Zn", "Zn", "Zn", "Zn", "Zn", "Zn", "Zn", "Zn", "Zn", "Zn", "Zn", "Zn", "Zn"], "positions_angstrom": [[4.701, 8.145, 13.973], [1.535, 2.732, 14.044], [3.128, 5.457, 14.056], [7.812, 8.125, 14.055], [4.702, 2.717, 14.229], [6.295, 5.45, 14.044], [10.968, 8.107, 14.044], [7.858, 2.709, 14.055], [9.399, 5.43, 13.994], [4.702, 6.324, 12.358], [1.574, 0.915, 12.357], [3.146, 3.617, 12.389], [7.83, 6.335, 12.342], [4.696, 0.92, 12.389], [6.256, 3.611, 12.389], [10.967, 6.333, 12.342], [7.822, 0.91, 12.357], [9.397, 3.618, 12.341], [6.27, 7.236, 12.341], [3.142, 1.82, 12.388], [4.702, 4.511, 12.388], [9.394, 7.243, 12.357], [6.252, 1.814, 12.388], [7.826, 4.518, 12.357], [12.526, 7.232, 12.341], [9.395, 1.816, 12.34], [10.971, 4.522, 12.357], [-0.0, 0.002, 10.618], [1.572, 2.716, 10.627], [3.136, 5.422, 10.627], [3.135, 0.009, 10.627], [4.698, 2.716, 10.637], [6.262, 5.422, 10.627], [6.26, 0.008, 10.627], [7.823, 2.715, 10.626], [9.396, 5.428, 10.618], [4.698, 6.33, 8.891], [1.566, 0.904, 8.891], [3.132, 3.617, 8.891], [7.831, 6.33, 8.891], [4.698, 0.904, 8.891], [6.265, 3.617, 8.891], [10.963, 6.33, 8.891], [7.831, 0.904, 8.891], [9.397, 3.617, 8.891], [6.265, 7.234, 8.891], [3.132, 1.808, 8.891], [4.698, 4.521, 8.891], [9.397, 7.234, 8.891], [6.265, 1.808, 8.891], [7.831, 4.521, 8.891], [12.529, 7.234, 8.891], [9.397, 1.808, 8.891], [10.963, 4.521, 8.891], [0.0, 0.0, 7.114], [1.566, 2.713, 7.114], [3.132, 5.425, 7.114], [3.132, 0.0, 7.114], [4.698, 2.713, 7.114], [6.265, 5.425, 7.114], [6.265, 0.0, 7.114], [7.831, 2.713, 7.114], [9.397, 5.425, 7.114], [4.699, 6.33, 5.5], [1.567, 0.905, 5.5], [3.133, 3.617, 5.5], [7.832, 6.33, 5.5], [4.699, 0.905, 5.5], [6.265, 3.617, 5.5], [10.964, 6.33, 5.5], [7.832, 0.905, 5.5], [9.398, 3.617, 5.5], [6.264, 7.233, 5.5], [3.132, 1.808, 5.5], [4.698, 4.521, 5.5], [9.396, 7.233, 5.5], [6.264, 1.808, 5.5], [7.83, 4.521, 5.5], [12.529, 7.233, 5.5], [9.396, 1.808, 5.5], [10.962, 4.521, 5.5], [9.299, 1.5, 16.316], [11.876, 1.607, 16.391], [11.996, 4.091, 16.463], [12.852, 7.319, 16.311], [14.091, 2.721, 17.066], [14.245, 5.184, 16.392], [15.435, 7.472, 16.309], [16.34, 3.847, 16.469], [17.458, 6.106, 16.36], [18.65, 8.356, 16.469], [18.884, 3.935, 16.362], [20.05, 6.261, 16.364], [16.156, 1.358, 16.39], [14.11, 8.143, 18.66], [11.934, 0.578, 18.845], [12.606, 3.146, 19.017], [13.344, 5.675, 18.86], [14.492, 1.212, 19.007], [15.221, 3.803, 19.01], [15.894, 6.228, 18.594], [17.052, 1.906, 18.836], [17.73, 4.4, 18.83], [18.448, 6.879, 18.814], [10.173, 2.514, 18.594], [10.84, 5.02, 18.812], [20.955, 7.552, 18.601], [9.046, 1.473, 21.228], [11.576, 2.099, 21.228], [12.299, 4.603, 21.228], [13.022, 7.107, 21.228], [14.106, 2.725, 21.228], [14.829, 5.229, 21.228], [15.551, 7.733, 21.228], [16.636, 3.351, 21.228], [17.358, 5.855, 21.228], [18.081, 8.359, 21.228], [19.166, 3.977, 21.228], [19.888, 6.481, 21.228], [15.913, 0.847, 21.228], [14.106, 8.15, 23.598], [11.937, 0.638, 23.598], [12.66, 3.142, 23.598], [13.383, 5.646, 23.598], [14.467, 1.264, 23.598], [15.19, 3.768, 23.598], [15.913, 6.272, 23.598], [16.997, 1.89, 23.598], [17.72, 4.394, 23.598], [18.443, 6.898, 23.598], [10.13, 2.516, 23.598], [10.853, 5.02, 23.598], [20.973, 7.524, 23.598]]}, "structure_relaxed_by_DFT": {"cell_angstrom": [[9.397, 0.0, 0.0], [4.699, 8.138, 0.0], [0.0, 0.0, 29.098]], "elements": ["Hf", "Hf", "Hf", "Hf", "Hf", "Hf", "Hf", "Hf", "Hf", "B", "B", "B", "B", "B", "B", "B", "B", "B", "B", "B", "B", "B", "B", "B", "B", "B", "B", "Hf", "Hf", "Hf", "Hf", "Hf", "Hf", "Hf", "Hf", "Hf", "B", "B", "B", "B", "B", "B", "B", "B", "B", "B", "B", "B", "B", "B", "B", "B", "B", "B", "Hf", "Hf", "Hf", "Hf", "Hf", "Hf", "Hf", "Hf", "Hf", "B", "B", "B", "B", "B", "B", "B", "B", "B", "B", "B", "B", "B", "B", "B", "B", "B", "B", "Zn", "Zn", "Zn", "Zn", "Zn", "Zn", "Zn", "Zn", "Zn", "Zn", "Zn", "Zn", "Zn", "Zn", "Zn", "Zn", "Zn", "Zn", "Zn", "Zn", "Zn", "Zn", "Zn", "Zn", "Zn", "Zn", "Zn", "Zn", "Zn", "Zn", "Zn", "Zn", "Zn", "Zn", "Zn", "Zn", "Zn", "Zn", "Zn", "Zn", "Zn", "Zn", "Zn", "Zn", "Zn", "Zn", "Zn", "Zn", "Zn", "Zn", "Zn", "Zn"], "positions_angstrom": [[4.698, 8.138, 13.987], [1.529, 2.726, 14.038], [3.131, 5.458, 14.043], [7.804, 8.12, 14.043], [4.698, 2.712, 14.218], [6.294, 5.45, 14.038], [10.97, 8.1, 14.038], [7.86, 2.698, 14.043], [9.397, 5.425, 14.01], [4.702, 6.321, 12.364], [1.571, 0.912, 12.364], [3.142, 3.615, 12.398], [7.831, 6.331, 12.354], [4.695, 0.914, 12.398], [6.258, 3.609, 12.399], [10.964, 6.329, 12.354], [7.822, 0.905, 12.364], [9.396, 3.616, 12.354], [6.269, 7.234, 12.352], [3.14, 1.817, 12.396], [4.702, 4.511, 12.397], [9.394, 7.24, 12.367], [6.254, 1.811, 12.396], [7.827, 4.516, 12.367], [12.527, 7.23, 12.352], [9.395, 1.812, 12.352], [10.97, 4.52, 12.367], [0.0, -0.0, 10.635], [1.572, 2.714, 10.642], [3.136, 5.42, 10.642], [3.136, 0.005, 10.642], [4.699, 2.712, 10.656], [6.263, 5.42, 10.643], [6.261, 0.004, 10.643], [7.825, 2.712, 10.642], [9.397, 5.425, 10.637], [4.698, 6.33, 8.891], [1.566, 0.904, 8.891], [3.132, 3.617, 8.891], [7.831, 6.33, 8.891], [4.698, 0.904, 8.891], [6.265, 3.617, 8.891], [10.963, 6.33, 8.891], [7.831, 0.904, 8.891], [9.397, 3.617, 8.891], [6.265, 7.234, 8.891], [3.132, 1.808, 8.891], [4.698, 4.521, 8.891], [9.397, 7.234, 8.891], [6.265, 1.808, 8.891], [7.831, 4.521, 8.891], [12.529, 7.234, 8.891], [9.397, 1.808, 8.891], [10.963, 4.521, 8.891], [0.0, 0.0, 7.114], [1.566, 2.713, 7.114], [3.132, 5.425, 7.114], [3.132, 0.0, 7.114], [4.698, 2.713, 7.114], [6.265, 5.425, 7.114], [6.265, 0.0, 7.114], [7.831, 2.713, 7.114], [9.397, 5.425, 7.114], [4.699, 6.33, 5.5], [1.567, 0.905, 5.5], [3.133, 3.617, 5.5], [7.832, 6.33, 5.5], [4.699, 0.905, 5.5], [6.265, 3.617, 5.5], [10.964, 6.33, 5.5], [7.832, 0.905, 5.5], [9.398, 3.617, 5.5], [6.264, 7.233, 5.5], [3.132, 1.808, 5.5], [4.698, 4.521, 5.5], [9.396, 7.233, 5.5], [6.264, 1.808, 5.5], [7.83, 4.521, 5.5], [12.529, 7.233, 5.5], [9.396, 1.808, 5.5], [10.962, 4.521, 5.5], [9.269, 1.496, 16.324], [11.87, 1.633, 16.346], [12.02, 4.114, 16.414], [12.868, 7.28, 16.323], [14.099, 2.716, 16.982], [14.274, 5.184, 16.348], [15.455, 7.506, 16.324], [16.351, 3.814, 16.416], [17.426, 6.079, 16.36], [18.622, 8.355, 16.414], [18.919, 3.916, 16.361], [20.043, 6.289, 16.36], [16.148, 1.326, 16.346], [14.102, 8.144, 18.689], [11.955, 0.57, 18.724], [12.603, 3.127, 18.92], [13.315, 5.652, 18.73], [14.497, 1.216, 18.919], [15.204, 3.812, 18.919], [15.883, 6.232, 18.61], [17.035, 1.934, 18.72], [17.721, 4.408, 18.76], [18.453, 6.876, 18.752], [10.168, 2.504, 18.611], [10.829, 5.008, 18.75], [20.953, 7.556, 18.612], [9.041, 1.467, 21.079], [11.571, 2.093, 21.079], [12.294, 4.597, 21.079], [13.017, 7.101, 21.079], [14.101, 2.719, 21.079], [14.824, 5.223, 21.079], [15.547, 7.727, 21.079], [16.631, 3.345, 21.079], [17.354, 5.849, 21.079], [18.077, 8.353, 21.079], [19.161, 3.971, 21.079], [19.884, 6.475, 21.079], [15.908, 0.841, 21.079], [14.101, 8.144, 23.45], [11.933, 0.632, 23.45], [12.656, 3.136, 23.45], [13.378, 5.64, 23.45], [14.463, 1.258, 23.45], [15.186, 3.762, 23.45], [15.908, 6.266, 23.45], [16.993, 1.884, 23.45], [17.716, 4.388, 23.45], [18.438, 6.892, 23.45], [10.126, 2.51, 23.45], [10.848, 5.014, 23.45], [20.968, 7.518, 23.45]]}, "work_of_adhesion_is_capped": "The calculated work to part is larger than the metal's own work of cohesion, so the work of adhesion is the latter. The work to part is the interface's, and a margin of under about 0.1 J/m² doesn't settle which would break first.", "run_times": ["search of a film's placings with PET-MAD (133 atoms): 87 s on 16 vCPUs (AMD EPYC).", "r²SCAN+rVV10 relaxation of a slab, 5 runs (52 to 133 atoms): 95 to 479 s each on 16 vCPUs (Intel Xeon)."]}